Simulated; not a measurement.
{"formula": "Mg2In5Bi4", "space_group": "P2/m", "property": "optical response and colour of a metal", "method": {"name": "r²SCAN+rVV10", "program": "dft", "known_error": "In our tests on 21 metals, its reflectance near 633 nm missed the measured one by 4 percentage points in the median, but by 19 to 28 in copper, TiN and AuAl₂, and in an earlier test by 38 in VN."}, "notes": ["The spectrum is that of independent particles, without local fields or spin–orbit coupling. The free electrons' damping isn't calculated, but taken as 0.1 eV. The transitions between bands are smeared by 0.1 eV, and their lifetimes, which would smooth peaks and dips, are left out.", "A reflectance is a flat surface's at normal incidence, and the colour is that of its mirror reflection in daylight. They and ε are means over polarisations. The film is free-standing and has that mean ε, and the sunlight is AM1.5G. The sphere is far smaller than the wavelength, and a value for a range is a mean over photon energy.", "The lowest plasmon is taken as the first energy at which ε₁ rises through zero with an ε₂ under 2, or under 5 if that zero is sharp. The strongest peak of energy loss can lie far higher. Over 8 eV ε₁ often grazes zero, so the plasmon can be many eV wide, and another zero could have counted. Its energy hasn't been tested against measurement."], "structure": {"cell": {"a": 8.318, "b": 3.372, "c": 11.035, "beta": 95.16}, "sites": [["Mg", "2m", 0.4289, 0, 0.3605], ["In", "1a", 0, 0, 0], ["In", "2m", 0.0393, 0, 0.306], ["In", "2m", 0.3159, 0, 0.8521], ["Bi", "2n", 0.2578, 0.5, 0.5564], ["Bi", "2n", 0.3279, 0.5, 0.1301]], "relaxed_in": "r²SCAN+rVV10", "starting_structure": "a calculated one from the Alexandria database"}, "values": {"unscreened_plasma_energy_of_free_electrons_eV": 4.64, "least_unscreened_plasma_energy_over_polarisations_eV": 3.56, "polarisation_of_plasmon_and_onset": "in the direction in which the crystal conducts best", "lowest_plasmon_eV": 11.52, "interband_onset_eV": null, "reflectance_percent": {"450 nm": 75, "550 nm": 75, "633 nm": 74, "650 nm": 74}, "permittivity_at_633_nm": {"ε1": -22, "ε2": 36}, "interband_ε2": {"0.5 eV": 104, "0.75 eV": 84, "1 eV": 76, "1.25 eV": 67, "1.5 eV": 53, "2 eV": 34, "3 eV": 14, "5 eV": 2.3}, "plasmonic_quality_−ε1/ε2_at_633_nm": 0.62, "colour_CIELAB": {"L*": 89, "a*": 0, "b*": 0, "C*": 0}, "sunlight_absorbed_by_an_opaque_piece_percent": 25, "daylight_through_a_10_nm_film_percent": 11, "width_of_hyperbolic_range_eV": 0.0, "absorption_of_a_small_sphere_in_water_um2_per_um3": {"400 to 700 nm": 7.6, "700 to 1350 nm": 2.3}, "mean_interband_ε2_from_800_to_2500_nm": 75}, "ground_state": {"method": "r²SCAN+rVV10", "program": "dft", "energy_above_hull_meV_per_atom": 121, "magnetic_order": "none"}, "notes_on_the_results": {"notes": ["The free electrons' plasma energy is 4.64 eV (6.0 along b, 4.0 perpendicular to the bc plane and 3.6 along c). The plasmon is given for light polarised in the direction in which the crystal conducts best. With the transitions between bands, the lowest plasmon lies at 11.52 eV, where that polarisation's ε₁ rises through zero and ε₂, with the free electrons' part, is 0.29.", "For light polarised in the direction in which the crystal conducts best, the ε₂ of the transitions between bands is already over 1 at 0.3 eV, the lowest energy that is looked at, so no onset is given. A clear window, in which it stays under 1 just above the plasmon, is looked for only where the plasmon lies under 5 eV.", "At 633 nm, depending on the polarisation, the reflectance runs from 70 to 79%, a contrast of 8 points by the unrounded values.", "The absorption of a small sphere of it in water has no strong, clear peak between 0.5 and 5 eV, but rises to 85 μm² per μm³ by 5 eV. The sphere's plasmon needs ε₁ near −3.5 and a small ε₂.", "From 0.41 eV to 1.19 eV, ε₁ is negative for one polarisation and positive for another. But to count as hyperbolic it has to be larger in size than ε₂ in both, and no such range is 0.05 eV wide. Within that stretch it comes nearest at 0.88 eV, where ε is −26 + 83i along b and 21 + 71i at 16° from c."]}, "run_times": {"this_property": ["r²SCAN+rVV10 single point with independent-particle optics (11 atoms, 192 k-points, 96-point k-mesh for the optics, 159 bands, k·p interpolation between the k-points): 54 s on 16 vCPUs (AMD EPYC)."]}}